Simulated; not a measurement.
{"formula": "La3Ni4Ga4", "space_group": "I-43m", "property": "relaxed structure and formation energy", "method": {"name": "r²SCAN", "program": "dft", "known_error": "On magnetic metals in our tests, it missed measured formation enthalpies by 0.08 eV per atom and volumes by 2% on average. Its competing phases and elements may have used any of our builds. Put on one zero, their energies agreed within 0.13 meV per atom in nine of ten, but about one magnetic run in fifty ended in another state."}, "notes": ["A learned potential took the relaxation's first steps, and DFT finished it. No distortion of lower symmetry was looked for, except any that an order of spins or orbitals brings, so the crystal may be unstable against one.", "The hull is built from a list of measured and predicted phases of these elements, in the same method. Most of those were relaxed by a learned potential and then loosely by DFT, which in a few left the potential's cell as it was.", "In our tests the cohesive energies of 22 transition metals missed by 0.4 eV per atom on average, and a compound carries its elements' errors in proportion.", "The states at the Fermi level are averaged over about 0.1 eV.", "The formation energy is relative to double hcp La, ferromagnetic fcc Ni and α-Ga.", "Our list of phases has no other structure of this formula, so none was compared."], "caution": "Some of these results are doubtful; see the notes after them.", "structure": {"cell": {"a": 7.469}, "sites": [["La", "6b", 0, 0.5, 0.5], ["Ni", "8c", 0.1204, 0.1204, 0.1204], ["Ga", "8c", 0.3031, 0.3031, 0.3031]], "relaxed_in": "r²SCAN", "before_relaxation": {"source": "a calculated one from the Alexandria database", "space_group": "I-43m", "cell": {"a": 7.518}, "sites": [["La", "6b", 0, 0.5, 0.5], ["Ni", "8c", 0.1205, 0.1205, 0.1205], ["Ga", "8c", 0.3023, 0.3023, 0.3023]]}}, "values": {"formation_energy_eV_per_atom": -0.575, "energy_above_hull_meV_per_atom": 23, "cohesive_energy_eV_per_atom": 4.37, "band_gap_eV": 0.0, "states_at_fermi_level_per_eV_per_atom": 0.57, "unenhanced_sommerfeld_coefficient_mJ_per_K2_per_mol_of_atoms": 1.33, "density_g_per_cm3": 7.41, "volume_Å3_per_atom": 18.94, "magnetic_order": "ferromagnetic", "kind_of_order_is_decided_in_this_method": true, "net_moment_μB_per_formula_unit": 1.26, "dimensions_of_bonding": 3, "is_polar": false, "nearest_neighbours_Å": {"Ni–Ga": 2.36, "La–Ga": 3.07}, "neighbours": {"La": "8 Ga (4 at 3.07 and 4 at 3.52 Å), 4 Ni at 3.11 Å and 4 La at 3.73 Å", "Ni": "4 Ga (1 at 2.36 and 3 at 2.50 Å), 3 Ni at 2.54 Å and 3 La at 3.11 Å", "Ga": "4 Ni (1 at 2.36 and 3 at 2.50 Å) and 6 La (3 at 3.07 and 3 at 3.52 Å)"}, "shortest_distances_of_other_pairs_Å": {"Ga–Ga": 3.9}, "lowest_mixture_of_other_formulas": [{"formula": "LaNiGa", "space_group": "P2_1/c", "share_of_atoms": 0.455, "formation_energy_eV_per_atom": -0.615, "structure_is_from": "the Materials Project"}, {"formula": "LaNiGa2", "space_group": "Cmmm", "share_of_atoms": 0.364, "formation_energy_eV_per_atom": -0.672, "structure_is_from": "the Materials Project"}, {"formula": "LaNi4Ga", "space_group": "Cmmm", "share_of_atoms": 0.182, "formation_energy_eV_per_atom": -0.408, "structure_is_by_analogy": true}], "energy_above_that_mixture_meV_per_atom": 23}, "notes_on_the_results": {"notes": ["The relaxed crystal is itself among the listed phases, one from Alexandria.", "DFT often gives a metal weak moments that the real one lacks, so this one's may not be real."]}, "run_times": {"relaxation_and_ground_state": ["The learned potential PET-OMat, first guess at the structure, which DFT may not use (11 atoms): 17 s on 4 vCPUs (AMD EPYC).", "r²SCAN single point, 6 runs: from 9 s (11 atoms, 6×6×6 k-mesh, light settings) to 90 s (11 atoms, 6×6×6 k-mesh, spin-polarised, light settings) on 4 vCPUs (AMD EPYC), summing to 3.3 min.", "r²SCAN single point, 4 runs (22 atoms, spin-polarised): from 20 s (108 k-points, light settings) to 49 s (256 k-points) on 16 vCPUs (AMD EPYC), summing to 2.1 min.", "r²SCAN relaxation (11 atoms, 6×6×6 k-mesh, spin-polarised, 4 steps): 13 s on 16 vCPUs (AMD EPYC).", "r²SCAN single point with band energies (11 atoms, 8×8×8 k-mesh, bands at 50 k-points, spin-polarised): 30 s on 16 vCPUs (AMD EPYC).", "Together these used 60 vCPU-minutes."]}}